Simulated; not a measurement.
{"formula": "Li2MnZrS4", "space_group": "P2/m", "property": "effective masses", "method": {"name": "r²SCAN without spin–orbit coupling or phonons, as the bare bands' conductivity masses, averaged over each edge's carriers at 300 K", "program": "The DFT code and BoltzTraP2 26.3.1", "known_error": "We have no test on magnets, whose masses depend strongly on the functional."}, "notes": ["A carrier's mass is the harmonic mean over directions.", "The distance to the next band is the least at one k-point, among the states within 0.1 eV of the edge.", "The moments are held in their order, which a real crystal may have lost at 300 K. Another order, even of nearly the same energy, can halve or double a heavy mass.", "The remaining notes are on the crystal's structure and ground state.", "r²SCAN can choose the wrong magnetic order, or give one to a crystal that really has none."], "caution": "Some of these results are doubtful; see the notes after them.", "structure": {"cell": {"a": 6.373, "b": 3.693, "c": 6.428, "beta": 109.22}, "sites": [["Li", "1a", 0, 0, 0], ["Li", "1e", 0.5, 0.5, 0], ["Mn", "1f", 0, 0.5, 0.5], ["Zr", "1g", 0.5, 0, 0.5], ["S", "2m", 0.2469, 0, 0.7356], ["S", "2n", 0.2586, 0.5, 0.2551]], "relaxed_in": "r²SCAN", "starting_structure": "a calculated one from the Alexandria database"}, "values": {"electron_mass_mₑ": 0.57, "electron_masses_by_direction_mₑ": {"along b": 0.28, "along [101]": 0.63, "along [10−1]": 7.7}, "electron_density_of_states_mass_mₑ": 0.98, "effective_density_of_conduction_states_at_300_K_per_cm3": 2.4e+19, "distance_to_the_next_conduction_band_of_its_spin_eV": 0.56, "hole_mass_mₑ": 1.0, "hole_masses_by_direction_mₑ": {"along b": 0.64, "along [101]": 0.82, "along [10−1]": 6.3}, "hole_density_of_states_mass_mₑ": 1.9, "effective_density_of_valence_states_at_300_K_per_cm3": 6.4e+19, "distance_to_the_next_valence_band_of_its_spin_eV": 0.53}, "ground_state": {"method": "r²SCAN", "program": "dft", "energy_above_hull_meV_per_atom": 30, "magnetic_order": "antiferromagnetic"}, "notes_on_the_results": {"notes": ["The gap of these bands, 0.27 eV, is well under HSE06's, 1.01, so a light band's mass is probably too light.", "The real crystal may be a metal, without these band edges.", "The magnetic cell is twice as large as the crystal's primitive cell. That folds the bands, so the next band can be the same one, brought from another wavevector.", "The remaining notes are on the crystal's structure and ground state.", "Calculated moments can open a gap as narrow as this crystal's in one that is really a metal, as r²SCAN's do in TaSe₂, though a real gap may also be wider."]}, "run_times": {"this_property": ["r²SCAN single point with band energies, 7 runs (16 atoms, 300 k-points, spin-polarised): from 26 s (bands at 1 k-point) to 91 s (bands at 278 k-points) on 16 vCPUs (Intel Xeon), summing to 7.3 min.", "BoltzTraP2, band interpolation and Boltzmann transport (16 atoms, 6 bands, 759 irreducible k-points): 32 s on 4 vCPUs (AMD EPYC).", "Together these used 2.0 vCPU-hours."]}}